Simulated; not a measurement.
{"material": "amorphous Si₀.₆Ta₀.₄O₁.₈₉N₀.₂₁ on 4H-SiC", "family": "amorphous insulators on GaN and silicon carbide", "design": {"channel": "4H-SiC", "host": "Si", "guest": "Ta", "share": 0.4, "nitrogen": 0.1}, "what": "one cell of amorphous Si₀.₆Ta₀.₄O₁.₈₉N₀.₂₁", "formula": "Ta14N8O65Si21", "method": "Quenched from the melt with the learned potential PET-MAD, which also gave the vibrations, and relaxed with its cell in r²SCAN (our DFT code). The gap with vibrations is from one snapshot, so its difference from the gap at rest is noisy. A gap is at Γ. It passes over one filled level for every 20 anions, and up to as many empty ones that are spread over fewer than ten atoms. The optical permittivity is from r²SCAN in VASP.", "check_against_measurements": {"summary": "Barriers for holes were compared with 18 photoemission values from three groups, mostly of simple oxides on GaN. A change of insulator within one group's values was 0.63 eV off, against 1.03 eV for predicting no change, but among the metal oxides alone it was hardly better than predicting no change. Barriers for electrons failed the same check (1.6 eV off, no better than no change), and oxynitrides, the interface's own dipole and the other properties are unchecked.", "properties": {"barrier for holes": {"bar": "missed, with an error in a change of 0.63 eV, where 0.5 was allowed and predicting no change gives 1.03", "least_change_taken_as_resolved": "0.65 eV"}}, "failed": {"barrier for electrons": "an error in a change of 1.63 eV, against a bar of 0.50 and 1.60 for predicting no change"}}, "known_limit": "Against 12 measured cases on GaN and SiC, ten of this method's conduction edges were within about 0.8 eV, as often high as low. MgO's was about 3 eV too low, and that of an oxide of Al and Ti 1.5 eV too high. So a change in the barrier for electrons between insulators was no better than predicting none.", "caveats": ["By our own rule, a cell is partly crystallised if its cations' strongest Bragg peak is over half a perfect crystal's. Glassy ones have 0.15 to 0.4 of it, and some lie between.", "The hybrid's gaps of these glasses can miss those of real films by about 2 eV either way. Silica's is 9.9 eV against a measured 8.9 (Afanas'ev and Stesmans, 2000), and MgO's barriers on GaN are 2.3 eV for holes and 0.1 for electrons, against a measured 1.2 and 2.8 (Supardan and colleagues, 2019)."], "quench_ps": 13.8, "partly_crystallised": false, "density_g_cm3": 3.908, "optical_permittivity_zz": 2.697, "gap_ev": {"r2scan": 3.831, "hse06": 4.811, "dielectric_dependent_pbe0": 6.624, "dielectric_dependent_pbe0_with_vibrations": 6.376}, "cations": {"Si": {"anions_around": 4.0, "median_bond_angstrom": 1.624}, "Ta": {"anions_around": 4.929, "median_bond_angstrom": 1.919}}, "largest_force_left_ev_angstrom": 0.052, "structure_from_learned_potential": {"lattice_angstrom": [[12.186, 0.0, 0.0], [0.0, 12.186, 0.0], [0.0, 0.0, 12.186]], "sites_fractional": [["O", 0.6377, 0.1862, 0.5725], ["O", 0.5151, 0.7649, 0.5108], ["O", 0.218, 0.7117, 0.0328], ["O", 0.0684, 0.6178, 0.7986], ["N", 0.7895, 0.8696, 0.513], ["O", 0.1842, 0.9575, 0.3048], ["O", 0.4098, 0.8463, 0.8687], ["Ta", 0.1113, 0.7161, 0.9142], ["Ta", 0.8186, 0.7314, 0.557], ["O", 0.9171, 0.533, 0.6707], ["Si", 0.7244, 0.2195, 0.6703], ["O", 0.8796, 0.7477, 0.701], ["N", 0.9756, 0.9711, 0.4111], ["Ta", 0.6509, 0.724, 0.8409], ["Ta", 0.0523, 0.0469, 0.2618], ["O", 0.7842, 0.2655, 0.3617], ["Si", 0.4075, 0.9054, 0.9889], ["O", 0.301, 0.9883, 0.0064], ["O", 0.9892, 0.9248, 0.1818], ["O", 0.3364, 0.8319, 0.4201], ["Si", 0.4318, 0.2393, 0.3773], ["Si", 0.9162, 0.08, 0.686], ["Si", 0.5647, 0.6604, 0.5786], ["O", 0.6498, 0.3672, 0.97], ["O", 0.3065, 0.5254, 0.4725], ["N", 0.7844, 0.3353, 0.1539], ["Si", 0.4299, 0.4898, 0.4462], ["O", 0.2805, 0.968, 0.7607], ["O", 0.5173, 0.9786, 0.9958], ["N", 0.0316, 0.842, 0.8775], ["Si", 0.0418, 0.6907, 0.3882], ["O", 0.2875, 0.247, 0.0619], ["O", 0.5549, 0.1863, 0.3573], ["O", 0.0723, 0.8154, 0.6241], ["Ta", 0.6878, 0.1696, 0.4269], ["O", 0.8847, 0.1977, 0.9883], ["Si", 0.864, 0.6776, 0.0162], ["N", 0.8035, 0.7456, 0.9092], ["O", 0.6566, 0.8995, 0.8339], ["Si", 0.175, 0.5126, 0.4763], ["O", 0.3561, 0.8047, 0.6462], ["O", 0.4451, 0.3557, 0.44], ["O", 0.5645, 0.6969, 0.7069], ["Ta", 0.7456, 0.2439, 0.9348], ["Si", 0.3412, 0.0863, 0.7729], ["Si", 0.3161, 0.3169, 0.1703], ["Si", 0.3186, 0.8399, 0.7696], ["O", 0.4736, 0.0738, 0.8024], ["O", 0.8003, 0.5619, 0.0438], ["O", 0.2208, 0.0006, 0.5229], ["Ta", 0.2184, 0.1169, 0.0086], ["N", 0.6955, 0.1727, 0.798], ["Si", 0.4101, 0.843, 0.5302], ["Ta", 0.0789, 0.939, 0.5287], ["O", 0.8353, 0.1622, 0.6165], ["O", 0.8484, 0.7606, 0.1177], ["O", 0.1191, 0.5835, 0.3754], ["O", 0.1032, 0.1644, 0.3661], ["O", 0.9244, 0.151, 0.2331], ["O", 0.8347, 0.3694, 0.8568], ["O", 0.6923, 0.6384, 0.5459], ["O", 0.5725, 0.6881, 0.9524], ["Ta", 0.7072, 0.448, 0.0876], ["Si", 0.9135, 0.8194, 0.2143], ["O", 0.5863, 0.5092, 0.1614], ["O", 0.9878, 0.725, 0.273], ["O", 0.4336, 0.975, 0.5411], ["O", 0.9499, 0.147, 0.7946], ["O", 0.2523, 0.7592, 0.2382], ["O", 0.7521, 0.0407, 0.3897], ["O", 0.3974, 0.8239, 0.0904], ["Si", 0.9494, 0.1036, 0.9209], ["Ta", 0.0289, 0.6605, 0.6559], ["O", 0.205, 0.3576, 0.2306], ["O", 0.0773, 0.0944, 0.9512], ["O", 0.4593, 0.5337, 0.325], ["O", 0.3915, 0.6238, 0.1422], ["O", 0.1454, 0.1031, 0.1499], ["O", 0.5041, 0.5467, 0.5408], ["O", 0.3583, 0.154, 0.444], ["Ta", 0.8026, 0.4647, 0.7443], ["O", 0.2292, 0.7553, 0.811], ["O", 0.3962, 0.4168, 0.1425], ["Si", 0.8388, 0.9353, 0.4047], ["N", 0.9513, 0.6778, 0.4928], ["Ta", 0.6042, 0.0374, 0.8785], ["O", 0.1298, 0.7931, 0.4189], ["O", 0.9933, 0.6516, 0.002], ["O", 0.0273, 0.0511, 0.6205], ["O", 0.8767, 0.9929, 0.9331], ["O", 0.818, 0.8644, 0.2941], ["Si", 0.2315, 0.8395, 0.3396], ["Si", 0.3127, 0.7275, 0.1241], ["Ta", 0.8866, 0.8645, 0.8382], ["Si", 0.8651, 0.2714, 0.2482], ["O", 0.1391, 0.5805, 0.5871], ["Si", 0.3363, 0.0674, 0.5399], ["O", 0.3817, 0.241, 0.2564], ["O", 0.6654, 0.1256, 0.9974], ["O", 0.7134, 0.572, 0.7985], ["O", 0.279, 0.1568, 0.8646], ["O", 0.7328, 0.3533, 0.6584], ["O", 0.9622, 0.3548, 0.2892], ["Si", 0.457, 0.5232, 0.1932], ["O", 0.3357, 0.1389, 0.6514], ["Ta", 0.1031, 0.3143, 0.3411], ["N", 0.1367, 0.3826, 0.4697], ["O", 0.8588, 0.9662, 0.7169]]}, "structure_after_r2scan": {"lattice_angstrom": [[12.228, 0.09, -0.081], [0.09, 11.849, -0.042], [-0.081, -0.042, 12.539]], "sites_fractional": [["O", 0.6408, 0.177, 0.5615], ["O", 0.5148, 0.7686, 0.5192], ["O", 0.2136, 0.7164, 0.0361], ["O", 0.0715, 0.6141, 0.7921], ["N", 0.7943, 0.8745, 0.5087], ["O", 0.183, 0.9603, 0.3178], ["O", 0.4129, 0.84, 0.8676], ["Ta", 0.1144, 0.7114, 0.9113], ["Ta", 0.8221, 0.7327, 0.5543], ["O", 0.9212, 0.5284, 0.6596], ["Si", 0.7186, 0.2186, 0.6623], ["O", 0.8855, 0.747, 0.6951], ["N", 0.9737, 0.9758, 0.4064], ["Ta", 0.6534, 0.722, 0.8377], ["Ta", 0.0547, 0.0513, 0.2639], ["O", 0.7778, 0.2692, 0.3673], ["Si", 0.4123, 0.8982, 0.9863], ["O", 0.3045, 0.9823, 0.0053], ["O", 0.9916, 0.9253, 0.1874], ["O", 0.3322, 0.8289, 0.4305], ["Si", 0.4202, 0.2398, 0.383], ["Si", 0.9172, 0.0813, 0.688], ["Si", 0.5675, 0.6607, 0.5824], ["O", 0.6632, 0.369, 0.9737], ["O", 0.3113, 0.5493, 0.4633], ["N", 0.7894, 0.3519, 0.1716], ["Si", 0.4324, 0.501, 0.4426], ["O", 0.2756, 0.964, 0.7666], ["O", 0.5208, 0.9737, 0.9907], ["N", 0.037, 0.8412, 0.8731], ["Si", 0.0386, 0.685, 0.3851], ["O", 0.2917, 0.2431, 0.0717], ["O", 0.5427, 0.19, 0.3511], ["O", 0.0746, 0.8134, 0.6179], ["Ta", 0.6781, 0.1692, 0.4173], ["O", 0.8817, 0.2024, 0.9802], ["Si", 0.8691, 0.6785, 0.0101], ["N", 0.8079, 0.7451, 0.9031], ["O", 0.6531, 0.8973, 0.8255], ["Si", 0.1848, 0.5142, 0.4731], ["O", 0.3528, 0.7966, 0.6514], ["O", 0.4378, 0.3637, 0.4341], ["O", 0.5647, 0.6929, 0.7081], ["Ta", 0.746, 0.2461, 0.9175], ["Si", 0.3302, 0.0879, 0.7801], ["Si", 0.3084, 0.3135, 0.1814], ["Si", 0.319, 0.8334, 0.7726], ["O", 0.4628, 0.0762, 0.806], ["O", 0.8027, 0.5657, 0.0437], ["O", 0.2156, 0.0065, 0.5277], ["Ta", 0.2197, 0.1142, 0.014], ["N", 0.686, 0.1733, 0.7861], ["Si", 0.4042, 0.8409, 0.5399], ["Ta", 0.077, 0.9392, 0.5225], ["O", 0.838, 0.1696, 0.6237], ["O", 0.8599, 0.7669, 0.108], ["O", 0.1153, 0.573, 0.3736], ["O", 0.1093, 0.1695, 0.3629], ["O", 0.9278, 0.1622, 0.2398], ["O", 0.8348, 0.362, 0.8348], ["O", 0.6949, 0.6392, 0.5507], ["O", 0.5802, 0.6822, 0.9468], ["Ta", 0.7102, 0.4546, 0.0937], ["Si", 0.9163, 0.8172, 0.2128], ["O", 0.5836, 0.5161, 0.1584], ["O", 0.987, 0.7163, 0.2702], ["O", 0.4249, 0.9751, 0.5582], ["O", 0.9581, 0.1435, 0.7958], ["O", 0.2608, 0.7675, 0.2384], ["O", 0.746, 0.039, 0.3772], ["O", 0.4032, 0.8129, 0.0842], ["Si", 0.9524, 0.1047, 0.9197], ["Ta", 0.0323, 0.6561, 0.6538], ["O", 0.1937, 0.3683, 0.2206], ["O", 0.0767, 0.0969, 0.9598], ["O", 0.4704, 0.5466, 0.3277], ["O", 0.3779, 0.611, 0.1445], ["O", 0.1475, 0.0966, 0.1518], ["O", 0.5072, 0.5462, 0.541], ["O", 0.3632, 0.1594, 0.4649], ["Ta", 0.8036, 0.4624, 0.7276], ["O", 0.2345, 0.7447, 0.8154], ["O", 0.4065, 0.4011, 0.1712], ["Si", 0.8389, 0.9353, 0.3988], ["N", 0.9501, 0.676, 0.4871], ["Ta", 0.5975, 0.0376, 0.8722], ["O", 0.1289, 0.7868, 0.4144], ["O", 0.9959, 0.6433, 0.9912], ["O", 0.0212, 0.0478, 0.6167], ["O", 0.8811, 0.9912, 0.9298], ["O", 0.8205, 0.858, 0.2924], ["Si", 0.2326, 0.8374, 0.3446], ["Si", 0.3106, 0.7267, 0.1244], ["Ta", 0.8912, 0.863, 0.8337], ["Si", 0.8661, 0.2839, 0.2649], ["O", 0.1414, 0.5776, 0.5815], ["Si", 0.329, 0.0724, 0.5537], ["O", 0.3474, 0.2296, 0.2764], ["O", 0.6665, 0.1271, 0.9811], ["O", 0.7208, 0.571, 0.791], ["O", 0.2703, 0.1583, 0.8726], ["O", 0.7201, 0.3567, 0.647], ["O", 0.9592, 0.3661, 0.3173], ["Si", 0.4588, 0.522, 0.2009], ["O", 0.3198, 0.1441, 0.6634], ["Ta", 0.1081, 0.3232, 0.3412], ["N", 0.1655, 0.3767, 0.4663], ["O", 0.8559, 0.9676, 0.7187]]}, "run_times": ["r²SCAN and HSE06 on the channel's crystal in our DFT code (8 atoms): 8 s on 16 vCPUs (Intel Xeon).", "melt, quench and vibrations of the glass with PET-MAD, 6 runs (108 atoms): 1,920 to 2,164 s each on 4 vCPUs (AMD EPYC).", "r²SCAN relaxation of the glass in our DFT code, 6 runs (108 atoms): 183 to 544 s each on 16 vCPUs (AMD EPYC, Intel Xeon).", "levels of the glass in our DFT code, once with HSE06 and twice with dielectric-dependent PBE0, 6 runs (108 atoms): 189 to 518 s each on 16 vCPUs (AMD EPYC, Intel Xeon).", "melt and quench of the insulator on the channel with PET-MAD, 10 runs (288 atoms): 819 to 2,105 s each on 16 vCPUs (AMD EPYC, Intel Xeon).", "r²SCAN relaxation of the stack in our DFT code, 10 runs (384 atoms): 202 to 443 s each on 16 vCPUs (AMD EPYC, Intel Xeon)."]}